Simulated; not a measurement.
{"formula": "CsSc(SO4)2", "space_group": "P-3m1", "property": "band gap", "method": {"name": "HSE06, without phonons or spin–orbit coupling, but for the values that name the coupling", "program": "dft"}, "structure": {"cell": {"a": 5.288, "c": 8.489}, "sites": [["Cs", "1a", 0, 0, 0], ["Sc", "1b", 0, 0, 0.5], ["S", "2d", "1/3", "2/3", 0.2934], ["O", "2d", "1/3", "2/3", 0.1228], ["O", "6i", 0.1816, 0.8184, 0.3542]], "relaxed_in": "r²SCAN", "starting_structure": "a calculated one from the Materials Project"}, "values": {"band_gap_eV": 6.21, "gap_type": "indirect, but nearly direct", "valence_top_at": "A", "conduction_bottom_at": "Γ", "least_direct_gap_eV": 6.23, "least_direct_gap_at": "Γ", "band_gap_with_spin_orbit_eV": 6.2}, "ground_state": {"method": "r²SCAN", "program": "dft", "energy_above_hull_meV_per_atom": 8, "band_gap_eV": 4.78, "magnetic_order": "none"}, "notes_on_the_results": {"notes": ["The gap with spin–orbit coupling is HSE06's, less the 0.01 eV that the coupling takes from the gap in r²SCAN on this structure.", "The remaining notes are on the crystal's structure and ground state.", "The crystal's relaxation began in space group P321 with 12 atoms in the primitive cell, and ended within 0.03 Å of the higher symmetry of space group P-3m1.", "The crystal lies 8 meV per atom above another structure of this formula, one from OQMD in space group P-3."], "on_the_method": {"known_error": "In our tests on 19 crystals other than halides to which it gave over 6 eV, HSE06 missed the measured gap, mostly an edge of absorption, by 0.65 eV on average, and was usually too narrow."}}, "run_times": {"this_property": ["HSE06 single point with band energies (12 atoms, 36 k-points, bands at 4 k-points): 21 s on 16 vCPUs (AMD EPYC).", "r²SCAN+SOC single point with band energies (12 atoms, 75 k-points, with a search for the band edges over many further k-points): 9 s on 16 vCPUs (AMD EPYC).", "Together these used 8.0 vCPU-minutes.", "Of these, the runs added for a study of the band edges with spin–orbit coupling (methods run: r²SCAN+SOC) used 2.4 vCPU-minutes.", "A calculation may also rest on runs that weren't added for it."]}}